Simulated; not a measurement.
{"formula": "Cs2Ba2US6", "space_group": "C2/m", "property": "lattice thermal conductivity", "of": {"temperature_K": 300}, "method": {"name": "the phonons' Boltzmann equation with three-phonon, four-phonon and isotope scattering, and wave-like tunnelling between branches, on forces from r²SCAN+rVV10", "program": "The DFT code, phono3py 4.13 and FourPhonon 1.3, with our own scripts for the force constants", "known_error": "In our test of r²SCAN near 300 K on 44 crystals that are bonded in three dimensions, it lay typically 13% above single crystals' measured values and 50% above polycrystals', and one in ten was off by a factor of 2."}, "notes": ["The crystal is taken as perfectly ordered, and any mixing of its elements on one kind of site, as in a solid solution, would usually lower the conductivity, and greatly if their masses differ widely.", "The conductivity is a mean over directions, for the perfect lattice as it is at 0 K, whether or not that survives to this temperature.", "The force constants were fitted to the forces in 128 randomly displaced supercells, with Born charges found by perturbation theory with r²SCAN.", "The strongest bonds set the cubic forces' share, which says little of a loosely held atom.", "The carriers' medians are weighted by the heat that each mode carries, and that of the free path needn't be the product of the other two. These medians follow whichever modes still carry the heat, so more scattering can raise them.", "Branches are counted from the lowest at each wavevector.", "The phonons' mesh has 810 wavevectors, and a listed mode's share of the heat is that of all its equivalent wavevectors together. The modes nearest Γ also stand for the longer waves that the mesh misses, so their shares, and those of the lowest frequencies, depend on the mesh.", "Tunnelling between branches is in the conductivity, and is left out of the shares of the heat and of the medians.", "An element's sites are numbered in the order in which the structure lists them.", "Wavevectors q are in the reciprocal axes of the conventional cell.", "The vibrations are calculated without spin–orbit coupling, which can shift them with such heavy atoms.", "The remaining notes are on the crystal's structure and ground state.", "The gap in r²SCAN+rVV10 is typically 20 to 30% too narrow, by our tests.", "With spin–orbit coupling a gap in r²SCAN+rVV10 is usually too narrow, so it needn't be nearer the real one than the gap without."], "values": {"conductivity_W_per_m_K": 1.2, "conductivity_by_axis_W_per_m_K": {"a": 1.4, "b": 1.3, "c": 1.1}, "principal_conductivities_W_per_m_K": [0.85, 1.3, 1.5], "isotopically_pure_conductivity_W_per_m_K": 1.2, "conductivity_in_100_nm_grains_W_per_m_K": 0.96, "conductivity_by_axis_within_one_100_nm_grain_W_per_m_K": {"a": 1.1, "b": 1.1, "c": 0.79}, "frequency_below_which_heat_is_carried_in_100_nm_grains_cm-1": {"50%": 44, "90%": 120}, "percent_of_heat_by_the_lowest_three_branches_in_100_nm_grains": 48, "lattice_thermal_diffusivity_mm2_per_s": 1.1, "isochoric_heat_capacity_MJ_per_m3_K": 1.09, "heat_carriers": {"median_free_path_nm": 13, "median_speed_km_per_s": 1.5, "median_lifetime_ps": 8.3, "percent_of_heat_capacity_that_carries_half_the_heat": 2.2}, "frequency_below_which_heat_is_carried_cm-1": {"50%": 33, "90%": 105}, "percent_of_heat_by_frequency_cm-1": {"0 to 50": 64, "50 to 100": 26, "100 to 150": 3, "150 to 200": 1, "200 to 250": 1, "250 to 300": 5, "over 300": 1}, "percent_of_heat_by_branch": {"1": 17, "2": 22, "3": 18, "4": 3, "5": 3, "6": 4, "7 to 33": 33}, "modes_that_carry_the_most_heat": [{"branch": 3, "at": "q = (1/9, 0, 0)", "equivalent_wavevectors": 2, "frequency_cm-1": 17, "speed_km_per_s": 3.5, "lifetime_ps": 47, "percent_of_heat": 2.4}, {"branch": 1, "at": "q = (0, 1/5, 1/9)", "equivalent_wavevectors": 4, "frequency_cm-1": 12, "speed_km_per_s": 2.0, "lifetime_ps": 66, "percent_of_heat": 1.9}, {"branch": 2, "at": "q = (0, 1/5, 1/9)", "equivalent_wavevectors": 4, "frequency_cm-1": 13, "speed_km_per_s": 2.1, "lifetime_ps": 53, "percent_of_heat": 1.8}, {"branch": 3, "at": "q = (0, 0, 1/9)", "equivalent_wavevectors": 2, "frequency_cm-1": 14, "speed_km_per_s": 2.9, "lifetime_ps": 56, "percent_of_heat": 1.8}, {"branch": 3, "at": "q = (0, 1/5, 0)", "equivalent_wavevectors": 2, "frequency_cm-1": 19, "speed_km_per_s": 3.5, "lifetime_ps": 31, "percent_of_heat": 1.7}, {"branch": 3, "at": "q = (1/9, 0, −1/9)", "equivalent_wavevectors": 2, "frequency_cm-1": 21, "speed_km_per_s": 3.6, "lifetime_ps": 32, "percent_of_heat": 1.7}, {"branch": 2, "at": "q = (1/9, 0, −1/9)", "equivalent_wavevectors": 2, "frequency_cm-1": 10, "speed_km_per_s": 1.8, "lifetime_ps": 110, "percent_of_heat": 1.5}, {"branch": 3, "at": "q = (1/9, 1/5, 0)", "equivalent_wavevectors": 4, "frequency_cm-1": 25, "speed_km_per_s": 3.1, "lifetime_ps": 19, "percent_of_heat": 1.3}], "heat_capacity_weighted_anharmonic_linewidth_percent_of_frequency": 2.6, "cubic_forces_at_classical_thermal_displacements_percent_of_harmonic": 19, "four_phonon_percent_of_heat_carrying_phonons_scattering": 10, "tunnelling_percent_of_conductivity": 8}, "structure": {"cell": {"a": 7.724, "b": 12.888, "c": 8.351, "beta": 108.25}, "sites": [["Cs", "4g", 0, 0.1796, 0], ["Ba", "4h", 0, 0.3373, 0.5], ["U", "2c", 0, 0, 0.5], ["S", "4i", 0.2059, 0, 0.3111], ["S", "8j", 0.2026, 0.1416, 0.6843]], "relaxed_in": "r²SCAN+rVV10", "starting_structure": "a calculated one from the Alexandria database"}, "ground_state": {"method": "r²SCAN+rVV10", "program": "dft", "energy_above_hull_meV_per_atom": 59, "magnetic_order": "none"}, "notes_on_the_results": {"notes": ["The direction of the lowest principal value lies 16° from the normal to a and b.", "The conductivity would be 12% higher without four-phonon scattering, and 1% lower in the relaxation-time approximation.", "Our own correction for the longest sound waves, which phono3py's mesh samples poorly, gives 9% of the conductivity.", "The grains' walls are taken to scatter every phonon. The conductivity in grains includes 0.09 W/(m K) of tunnelling, which was calculated again with the walls' scattering added to the modes' widths. The values by axis within one grain include tunnelling.", "Tunnelling isn't calculated again for the mean values without four-phonon scattering and with one isotope of each element, but is held at 0.09 W/(m K).", "By the fitted force constants, the lowest optical mode at Γ is 37 cm⁻¹, with 82% of its kinetic energy on Ba and 18% on S (13% on S2); and the lowest mode of the waves that double the cell, at q = (0, 0, 1/2), is 25 cm⁻¹, moving the atoms mostly along b, with 42% of its kinetic energy on Ba, 30% on U and 24% on S (17% on S2). Under 40 cm⁻¹ the fit can be off by tens of cm⁻¹, and can hide a weak instability. A mode can be low because its atoms are heavy, so these shares needn't show which atom is held most loosely.", "A separate calculation of its harmonic spectrum, by frozen waves, found no imaginary mode at its own wavevectors."]}, "run_times": {"this_property": ["Drawing of randomly displaced supercells: 1 s on 4 vCPUs (Intel Xeon).", "r²SCAN+rVV10 single point, 132 runs: from 5 s (33 atoms, 6 k-points) to 84 s (55 atoms, 6 k-points) on 16 vCPUs, summing to 44 min.", "r²SCAN DFPT permittivity and Born charges with their ground state (11 atoms, 63 k-points, 128-point k-mesh for the field's response in a reduced basis, 256-point k-mesh for the sum of the electric susceptibility): 5.0 min on 16 vCPUs (Intel Xeon).", "phono3py and FourPhonon, phonon Boltzmann transport with three-phonon scattering and randomly sampled four-phonon processes, after a fit of force constants to given forces (11 atoms, 810 three-phonon q-points): 6.1 min on 16 vCPUs (AMD EPYC).", "Together these used 15 vCPU-hours."]}}